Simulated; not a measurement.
{"formula": "CaBi4O9", "space_group": "P2/c", "property": "point defect", "of": {"defect": "O vacancy", "site": ["O", "2f", 0.5, 0.4274, 0.25]}, "method": {"name": "HSE06 supercell at one k-point, with the atoms held where r²SCAN left them after a search in PBEsol, and corrected for its size", "program": "VASP 6.6.1, with our DFT code for the band gap and the permittivities, and pydefect 0.10.1 for the correction", "known_error": "Seven anion vacancies' levels were 0.5 eV from measured ones on average."}, "notes": ["The remaining notes are on the crystal's structure and ground state.", "The gap in r²SCAN is typically 20 to 30% too narrow, by our tests."], "caution": "Some of these results are doubtful; see the notes after them.", "structure": {"cell": {"a": 8.248, "b": 5.712, "c": 11.406, "beta": 129.98}, "sites": [["Ca", "2e", 0, 0.2399, 0.25], ["Bi", "4g", 0.202, 0.2992, 0.0497], ["Bi", "4g", 0.3882, 0.2491, 0.8541], ["O", "2f", 0.5, 0.4274, 0.25], ["O", "4g", 0.1062, 0.4219, 0.6372], ["O", "4g", 0.1792, 0.0747, 0.1744], ["O", "4g", 0.2694, 0.047, 0.9523], ["O", "4g", 0.2896, 0.4846, 0.4449]], "relaxed_in": "r²SCAN", "starting_structure": "a calculated one from the Materials Project"}, "values": {"host_band_gap_eV": 2.19, "stable_charges": null, "transition_levels": [{"charges": "+2/0", "above_valence_band_eV": null, "below_conduction_band_eV": null}, {"charges": "0/-1", "above_valence_band_eV": null, "below_conduction_band_eV": null}, {"charges": "-1/-2", "above_valence_band_eV": null, "below_conduction_band_eV": null}]}, "ground_state": {"method": "r²SCAN", "program": "our DFT code", "energy_above_hull_meV_per_atom": 26, "magnetic_order": "none"}, "notes_on_the_results": {"notes": ["From another starting structure this defect rearranged the whole cell, so a lower form exists, its energies are upper limits, and its levels may be wrong.", "Charges from +2 to −2 were calculated, in a supercell of 56 atoms whose images lie 10.0 Å apart. There, at one mean-value k-point, away from Γ, VASP relaxed 17 defect structures with PBEsol, and then, with r²SCAN, the best at each charge that the defect held. A relaxation stops, often at its first step in the second functional, once it is predicted to gain under 4 meV more in the first or 8 meV in the second, and that gain is counted. One that runs out of steps may have up to 50 meV left. The size correction (after Kumagai and Oba) uses a static permittivity of 21 to 30 by axis. Of three sites it is on the one that is lowest at a charge of 0, by 0.02 and 0.13 eV in PBEsol. Its other charges were started only there, and on another site its levels may differ. Of the five sites that O has, only three were calculated.", "VASP then ran HSE06 on four of the defect's structures and on the perfect cell, with the atoms held. Those are the states that were stable in r²SCAN or might become so, and the hybrid hasn't tested any other charge. The valence-band top is the perfect cell's highest level, moved by r²SCAN's step from its k-point to the true top, and the gap of 2.2 eV is HSE06's by our DFT code. These values leave out spin–orbit coupling, which narrows the ground state's gap by 0.05 eV.", "As the Fermi level rises through the gap, the defect's charge seems to go from +2 to 0, then −1, then −2. (+2/0) isn't settled: at a charge of +1, its electron might trap itself in so polar a crystal, and no distortion that would trap it was calculated. Whatever that state's energy, the charges +2 and 0 cross 1.31 eV above the valence-band top and 0.89 eV below the conduction-band bottom. The charge of 0 may not be stable at all, since the state at a charge of +1 may lie lower. (0/−1) isn't settled, and came out 1.62 eV above the valence-band top and 0.57 eV below the conduction-band bottom. (−1/−2) isn't settled, and came out 1.66 eV above the valence-band top and 0.53 eV below the conduction-band bottom.", "Counting from the valence-band top, the study from r²SCAN's energies, in the same gap, has (+2/0) unsettled at 1.28 eV; (0/−1) at 1.56 eV; (−1/−2) at 1.94 eV.", "At a charge of 0, its 2 nearest Bi (at first 2.14 Å away) move by up to 0.5 Å outwards, and 4 atoms have between them formed 2 Bi–O bonds of 2.25 to 2.28 Å. At a charge of −1, with one unpaired electron and 47% of the atoms' spin on two O, its 2 nearest Bi (at first 2.14 Å away) move by up to 0.4 Å outwards, and 4 atoms have between them formed 2 Bi–O bonds of 2.25 to 2.35 Å. At a charge of −2, its 2 nearest Bi (at first 2.14 Å away) move about 0.15 Å inwards. At a charge of +2, its 2 nearest Bi (at first 2.14 Å away) move about 0.5 Å outwards, and 4 atoms have between them formed 2 Bi–O bonds of 2.31 Å.", "The remark that a lower form exists rests on a run at a charge of −4, beyond the charges that were calculated here. So a further charge may be stable, but that doesn't show a lower form at any of these."]}, "run_times": {"this_property": ["Our DFT code, r²SCAN single point (28 atoms, 24 k-points): 11 s on 4 vCPUs (Intel Xeon 6975P-C).", "Our DFT code, HSE06 single point with band energies (28 atoms, 48 k-points, bands at 2 k-points): 2.9 min on 32 vCPUs (AMD EPYC).", "Our DFT code, r²SCAN single point with band energies (28 atoms, 48 k-points, bands at 4 k-points): 22 s on 4 vCPUs (AMD EPYC 9R14).", "Our DFT code, r²SCAN DFPT Γ-point phonons, permittivity and Born charges with their ground state (28 atoms, 48 k-points, further k-points of its own for the field's response): 8 s on one H100 GPU.", "pydefect, finite-size charge corrections, 19 runs: 2 s each on 4 vCPUs, summing to 38 s.", "Its runs, timed or not, include those on the perfect crystal, and the semilocal search for the defect's structures."]}}